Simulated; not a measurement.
{"formula": "RbTiO(AsO4)", "space_group": "Pna2_1", "property": "relaxed structure and ground state", "method": {"name": "r²SCAN+D3", "program": "dft", "in_general": "The crystal is relaxed with density functional theory in a plane-wave PAW code, using r²SCAN+D3, with spin. That is r²SCAN, a meta-GGA functional, with the D3(BJ) correction for dispersion forces. DFT starts from a learned potential's guess (PET-MAD or PET-OMat) where that lies near the starting structure, and from the starting structure too where the guess goes far. A few collinear magnetic orders are tried wherever a moment survives, and the relaxation keeps the starting symmetry unless such an order lowers it. All this is at 0 K, for perfectly ordered crystals, without zero-point energy, spin–orbit coupling or a Hubbard U. D3 adds an attraction between pairs of atoms, whose strength goes by their elements and their numbers of neighbours. It is used with Becke–Johnson damping and without its three-body term. D4 has one, but its pair terms differ too, since they depend on charges and have other fitted numbers. In the binding between layers, chains or molecules, that difference outweighed the triples in about half of 38 crystals that we compared. For some elements the pairs' strength can change abruptly with the number of neighbours, which put steps of up to 75 meV per atom in the energies of their measured crystals as we scaled the cells. Such steps turned up with Cr, Mn, Fe, Co, Ni, Ge, Mo, Tc, Ru, Pd, In, Sn, W, Re, Tl and Pb, though seldom with some of them."}, "structure": {"cell": {"a": 13.216, "b": 6.673, "c": 10.719}, "sites": [["Rb", "4a", 0.1099, 0.1907, 0], ["Rb", "4a", 0.117, 0.7822, 0.2459], ["Ti", "4a", 0.1275, 0.5049, 0.5673], ["Ti", "4a", 0.2468, 0.7646, 0.8185], ["As", "4a", 0.0008, 0.3299, 0.3132], ["As", "4a", 0.1797, 0.0073, 0.5605], ["O", "4a", 0.0092, 0.5389, 0.679], ["O", "4a", 0.012, 0.4929, 0.4301], ["O", "4a", 0.0998, 0.8239, 0.8349], ["O", "4a", 0.1053, 0.1868, 0.2933], ["O", "4a", 0.1062, 0.2064, 0.593], ["O", "4a", 0.1093, 0.8059, 0.5235], ["O", "4a", 0.2175, 0.5626, 0.6836], ["O", "4a", 0.2177, 0.4506, 0.4339], ["O", "4a", 0.24, 0.5445, 0.939], ["O", "4a", 0.2427, 0.4629, 0.1825]], "relaxed_in": "r²SCAN+D3", "starting_structure": "a measured one from the Crystallography Open Database", "before_relaxation": {"space_group": "Pna2_1", "cell": {"a": 13.26, "b": 6.677, "c": 10.766}, "sites": [["Rb", "4a", 0.1092, 0.1936, 0], ["Rb", "4a", 0.1171, 0.7824, 0.2474], ["Ti", "4a", 0.126, 0.5053, 0.5757], ["Ti", "4a", 0.2487, 0.7699, 0.8263], ["As", "4a", 0.0003, 0.3284, 0.3188], ["As", "4a", 0.1797, 0.005, 0.5642], ["O", "4a", 0.0106, 0.539, 0.686], ["O", "4a", 0.0122, 0.489, 0.4349], ["O", "4a", 0.1, 0.8235, 0.8382], ["O", "4a", 0.1052, 0.1877, 0.2965], ["O", "4a", 0.107, 0.2036, 0.5959], ["O", "4a", 0.1102, 0.8031, 0.5286], ["O", "4a", 0.2176, 0.5566, 0.6853], ["O", "4a", 0.2187, 0.4524, 0.4357], ["O", "4a", 0.2412, 0.5448, 0.9424], ["O", "4a", 0.2429, 0.459, 0.1844]]}}, "values": {"volume_Å3_per_atom": 14.77, "density_g_per_cm3": 4.05, "formation_energy_eV_per_atom": -2.369, "band_gap_eV": 3.61, "least_direct_gap_eV": 3.61, "magnetic_order": "none"}, "measured": ["Measured at 295 K: a = 13.260 Å, b = 6.677 Å and c = 10.766 Å (Nordborg et al., Acta Crystallographica C, 2000; COD 2010745). The relaxed volume is 0.8% smaller. In the measured cell, the relaxed fractional coordinates put every atom within 0.07 Å of its measured place."], "notes_on_the_results": {"notes": ["Relaxed RbTiO(AsO₄): space group Pna2_1, 64 atoms in the primitive cell, 14.77 Å³ per atom, 4.05 g/cm³", "Neighbours: Rb1 has 9 O at 2.76 to 3.19 Å [1 more O at 3.80 Å]. Rb2 has 9 O at 2.75 to 3.38 Å [4 more O at 4.00 to 4.04 Å]. Ti1 and Ti2 have 6 O at 1.77 to 2.12 Å [TiO₆ octahedron, uneven bonds, angles 78 to 102°]. As1 and As2 have 4 O at 1.67 to 1.70 Å [AsO₄ tetrahedron, angles 104 to 114°]. O1, O2, O6 and O9 have 1 As at 1.67 to 1.70 Å, 1 Ti at 1.96 to 2.12 Å (As–O–Ti 126 to 131°) and 2 Rb at 2.76 to 3.30 Å. O3 and O5 have 1 As at 1.68 to 1.70 Å, 1 Ti at 1.99 to 2.03 Å (As–O–Ti 129 to 132°) and 1 Rb at 3.02 to 3.38 Å. O4 and O10 have 1 As at 1.69 Å, 1 Ti at 1.97 to 2.04 Å (As–O–Ti 128 to 130°) and 2 Rb (1 at 2.75 to 2.79 and 1 at 3.14 to 3.19 Å). O7 has 2 Ti at 1.77 and 2.01 Å (141° apart) and 2 Rb at 2.95 and 3.13 Å. O8 has 2 Ti at 1.81 and 1.90 Å (144° apart) and 2 Rb at 2.87 and 3.28 Å. The shortest Rb–As distance is 3.46 Å, Ti–Ti 3.53 Å, Rb–Ti 3.75 Å and Rb–Rb 3.79 Å.", "Formation energy: −2.369 eV per atom, from bcc Rb (space group Im-3m), ω-Ti (space group P6/mmm; r²SCAN+D3 puts this form 22 meV per atom lower than hcp Ti), grey As (space group R-3m) and O₂ molecules.", "Magnetism: no moments survive from a start with parallel spins.", "Band gap (r²SCAN+D3): 3.61 eV, direct, at Γ."]}, "run_times": {"this_calculation": ["The learned potential PET-MAD, first guess at the structure, which DFT may not use (64 atoms): 22 s on 4 vCPUs (AMD EPYC).", "r²SCAN+D3 single point, 2 runs (64 atoms): 47 s (54 k-points) and 1.7 min (12 k-points, spin-polarised) on 16 vCPUs (Intel Xeon).", "r²SCAN+D3 relaxation (64 atoms, 12 k-points, 6 steps): 38 s on 16 vCPUs (Intel Xeon).", "r²SCAN+D3 single point with band energies, 2 runs (64 atoms, 12 k-points): 37 s (bands at 20 k-points) and 57 s (bands at 39 k-points) on 16 vCPUs (Intel Xeon).", "s-dftd3, D3 dispersion energies at several volumes (64 atoms): 1 s on 4 vCPUs (AMD EPYC).", "Together these used 76 vCPU-minutes."]}}